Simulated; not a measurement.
{"formula": "Cu2PdO4", "space_group": "C2/m", "property": "altermagnetism and spin splitting", "method": {"name": "r²SCAN+U (U = 3 eV on Cu)", "program": "dft", "known_error": "Its classing of a given order agreed with a second analysis for all 137 antiferromagnets in our tests, so it is as sure as the calculated order and structure."}, "notes": ["The remaining notes are on the crystal's structure and ground state.", "In our tests on ten oxides and oxychlorides of divalent Cu, the gap in r²SCAN with a U missed measured ones by 0.4 eV on average, and was from 1.0 too narrow to 0.4 too wide.", "r²SCAN+U can choose the wrong magnetic order, or give one to a crystal that really has none.", "Where Cu is beyond divalent, the gap and the moments can be false: r²SCAN with a U gave both to LaCuO₃, whose films are paramagnetic metals (Wang et al., arXiv:2504.07369, 2025)."], "values": {"is_altermagnet": false, "largest_spin_moment_within_a_sphere_μB": 0.64}, "structure": {"cell": {"a": 10.438, "b": 3.191, "c": 4.913, "beta": 112.81}, "sites": [["Cu", "4i", 0.302, 0, 0.3249], ["Pd", "2a", 0, 0, 0], ["O", "4i", 0.1392, 0, 0.4164], ["O", "4i", 0.3933, 0, 0.065]], "relaxed_in": "r²SCAN+U (U = 3 eV on Cu)", "starting_structure": "a calculated one from the Alexandria database"}, "ground_state": {"method": "r²SCAN+U", "program": "dft", "energy_above_hull_meV_per_atom": 104, "magnetic_order": "antiferromagnetic"}, "notes_on_the_results": {"notes": ["In the calculated order, spins are parallel out to 3.35 Å, and opposed in all of the Cu–Cu pairs at 3.81 Å and in none at 4.91 Å. The real crystal's pattern can be another.", "It isn't an altermagnet, since a translation takes one spin's atoms to the other's, which makes the two spins' bands the same at every k-point. None of the orders that were searched is one."]}}